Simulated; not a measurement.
{"formula": "Ti2Te3", "space_group": "R-3", "property": "relaxed structure and formation energy", "method": {"name": "r²SCAN+rVV10", "program": "dft", "known_error": "On compounds with a large volume per atom in our tests, it missed measured formation enthalpies by 0.06 eV per atom and volumes by 1.7% on average. Its competing phases and elements may have used any of our builds. Put on one zero, their energies agreed within 0.13 meV per atom in nine of ten, but about one magnetic run in fifty ended in another state."}, "notes": ["A learned potential took the relaxation's first steps, and DFT finished it. No distortion of lower symmetry was looked for, except any that an order of spins or orbitals brings, so the crystal may be unstable against one.", "The values with spin–orbit coupling rest on a further run, with no atom moved and the spins started along c. All the others leave it out.", "The hull is built from a list of measured and predicted phases of these elements, in the same method. Most of those were relaxed by a learned potential and then loosely by DFT, which in a few left the potential's cell as it was.", "In our tests the cohesive energies of 22 transition metals missed by 0.4 eV per atom on average, and a compound carries its elements' errors in proportion.", "The states at the Fermi level are averaged over about 0.1 eV.", "A label such as Ti1 counts that element's sites, in the structure's order.", "The formation energy is relative to ω-Ti (lower in r²SCAN+rVV10 than its usual form) and trigonal Te.", "The relaxed crystal is itself among the listed phases, one from the Materials Project.", "r²SCAN+rVV10 can give a metal moments that are too large, or that the real one lacks, and can choose the wrong order."], "caution": "Some of these results are doubtful; see the notes after them.", "values": {"formation_energy_eV_per_atom": -0.866, "energy_above_hull_meV_per_atom": 4, "cohesive_energy_eV_per_atom": 4.33, "band_gap_eV": 0.0, "states_at_fermi_level_per_eV_per_atom": 0.49, "unenhanced_sommerfeld_coefficient_mJ_per_K2_per_mol_of_atoms": 1.16, "density_g_per_cm3": 6.32, "volume_Å3_per_atom": 25.13, "magnetic_order": "ferromagnetic", "kind_of_order_is_decided_in_this_method": false, "net_moment_μB_per_formula_unit": 0.83, "formation_energy_with_spin_orbit_eV_per_atom": -0.859, "band_gap_with_spin_orbit_eV": 0.0, "states_at_fermi_level_with_spin_orbit_per_eV_per_atom": 0.5, "dimensions_of_bonding": 3, "is_polar": false, "nearest_neighbours_Å": {"Ti–Te": 2.77}, "neighbours": {"Ti1": "6 Te at 2.77 Å and 2 Ti at 3.02 Å [TiTe₆ octahedron, angles 87 to 93°]", "Ti2": "6 Te at 2.78 Å [TiTe₆ octahedron]", "Ti3": "6 Te (3 at 2.78 and 3 at 2.83 Å) and 1 Ti at 3.02 Å [TiTe₆ octahedron, angles 85 to 93°]", "Te": "4 Ti (1 at 2.77, 2 at 2.78 and 1 at 2.83 Å)"}, "lowest_mixture_of_other_formulas": [{"formula": "Ti5Te8", "space_group": "C2/m", "share_of_atoms": 0.65, "formation_energy_eV_per_atom": -0.867, "structure_is_from": "the Materials Project"}, {"formula": "Ti3Te4", "space_group": "C2/m", "share_of_atoms": 0.35, "formation_energy_eV_per_atom": -0.875, "structure_is_from": "the Materials Project"}], "energy_above_that_mixture_meV_per_atom": 4}, "structure": {"cell": {"a": 6.793, "c": 18.864}, "sites": [["Ti", "3a", 0, 0, 0], ["Ti", "3b", 0, 0, 0.5], ["Ti", "6c", 0, 0, 0.1602], ["Te", "18f", 0.0033, 0.3446, 0.9202]], "relaxed_in": "r²SCAN+rVV10", "before_relaxation": {"source": "a calculated one from the Materials Project", "space_group": "R-3", "cell": {"a": 6.846, "c": 19.002}, "sites": [["Ti", "3a", 0, 0, 0], ["Ti", "3b", 0, 0, 0.5], ["Ti", "6c", 0, 0, 0.1601], ["Te", "18f", 0.0031, 0.3427, 0.9195]]}}, "notes_on_the_results": {"notes": ["Through its 6 Te, Ti1 shares faces with 2 Ti, and corners with 12 Ti (Ti–Te–Ti 130 to 131°). Through its 6 Te, Ti2 shares edges with 6 Ti, and corners with 6 Ti (Ti–Te–Ti 130°). Through its 6 Te, Ti3 shares a face with 1 Ti, edges with 6 Ti, and corners with 3 Ti (Ti–Te–Ti 131°).", "Another structure of this formula, one built by analogy with a form of Ti₂Se₃, in space group P-31c, is level with the crystal, and has nearly the same volume.", "The magnetic order is undecided, since the lowest states are too close to rank with confidence."]}, "run_times": {"relaxation_and_ground_state": ["The learned potential PET-MAD, first guess at the structure, which DFT may not use (10 atoms): 15 s on 4 vCPUs (AMD EPYC).", "r²SCAN+rVV10 single point, 2 runs (10 atoms): 12 s (6×6×6 k-mesh, light settings) and 14 s (50 k-points, spin-polarised) on 4 vCPUs (AMD EPYC).", "r²SCAN+rVV10 single point, 14 runs (spin-polarised): from 13 s (10 atoms, 256 k-points, light settings) to 2.4 min (20 atoms, 256 k-points) on 16 vCPUs (AMD EPYC), summing to 11 min.", "r²SCAN+rVV10 relaxation, 3 runs (spin-polarised): from 23 s (10 atoms, 196 k-points, 6 steps) to 2.4 min (20 atoms, 256 k-points, 4 steps) on 16 vCPUs (AMD EPYC), summing to 3.9 min.", "r²SCAN+rVV10 single point, 3 runs (spin-polarised, light settings): from 31 s to 2.5 min (both of those: 10 atoms, 6×6×6 k-mesh) on 16 vCPUs (AMD EPYC), summing to 5.5 min.", "r²SCAN+rVV10 single point with band energies (10 atoms, 8×8×8 k-mesh, bands at 172 k-points, spin-polarised): 35 s on 16 vCPUs (AMD EPYC).", "r²SCAN+rVV10 single point with density of states (10 atoms, 98 k-points, 784-point k-mesh for the density of states, spin-polarised): 15 s on 16 vCPUs (AMD EPYC).", "r²SCAN+rVV10+SOC single point with density of states (10 atoms, 98 k-points, 784-point k-mesh for the density of states): 3.8 min on 16 vCPUs (AMD EPYC).", "Together these used 6.7 vCPU-hours."]}}